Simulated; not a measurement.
{"formula": "ScAlIrO6", "space_group": "P-31c", "property": "orbital make-up of the electronic states", "method": {"name": "r²SCAN, with Löwdin's projections of the states", "program": "our DFT code", "known_error": "In our tests on 61 crystals, our DFT code and VASP agreed within 0.05 eV on a centre and 1 point on a share nine times in ten, but another choice of orbitals often changes a share by 10 to 60% of itself, and typically moves a centre by 0.1 eV, or by 0.3 for an early metal's d and 0.7 for a metal's p."}, "notes": ["Our DFT code projects the states on free atoms' orbitals, made orthogonal by Löwdin's method, and our own script averages over energy, so counts and shares are approximate.", "A shell's centre is the mean energy of the middle 80% of its filled states, over all its element's atoms, and its marks are the means around their 10% and 90% points. Its count includes its share of the bonds, so a formally empty shell has one too.", "What a shell has below the lowest energy that is counted, as in the 2s bands of N, O and F, is left out, so its count can be short.", "Energies are from the valence-band top, and states are counted down to −12 eV. A shell may have gaps between its marks, so its centre is a mean and needn't be a level. Weight in a distant band can pull a mark far out, and the centre too.", "The shares of the highest filled and the lowest empty state are means over any states that are degenerate with them. Those within 0.3 eV can differ, since a flatter band nearby can outweigh that state.", "The rest of the states lies in shells that aren't named, such as most elements' outer s, or in no orbital, as between the atoms. Most metals' empty p shells aren't projected on, so their neighbours' counts and shares take in part of that weight.", "The d shell of Sc is wide enough to take in part of the neighbours' states, so its weight in the filled states can be too high.", "These states are calculated without spin–orbit coupling, which would split Ir 5d.", "The remaining notes are on the crystal's structure and ground state.", "With spin–orbit coupling a gap in r²SCAN is usually too narrow, so it needn't be nearer the real one than the gap without.", "The magnetic orders were compared without spin–orbit coupling, which is strong on Ir, and can change which is lowest.", "r²SCAN can choose the wrong magnetic order, or give one to a crystal that really has none."], "caution": "The crystal's structure or ground state is in some doubt; see the notes after the results.", "structure": {"cell": {"a": 4.949, "c": 9.062}, "sites": [["Sc", "2b", 0, 0, 0], ["Al", "2c", "1/3", "2/3", 0.25], ["Ir", "2d", "2/3", "1/3", 0.25], ["O", "12i", 0.005, 0.3534, 0.1365]], "relaxed_in": "r²SCAN", "starting_structure": "a calculated one from the Alexandria database"}, "values": {"filled_shells": {"Sc 3d": {"electrons_per_atom": 1.1, "centre_eV": -3.5, "lower_mark_eV": -6.4, "upper_mark_eV": -1.1}, "Al 3p": {"electrons_per_atom": 0.6, "centre_eV": -4.67, "lower_mark_eV": -6.9, "upper_mark_eV": -2.0}, "Ir 5d": {"electrons_per_atom": 6.1, "centre_eV": -4.88, "lower_mark_eV": -7.0, "upper_mark_eV": -0.4}, "O 2p": {"electrons_per_atom": 4.9, "centre_eV": -3.26, "lower_mark_eV": -6.4, "upper_mark_eV": -1.0}}, "shares_within_0.3_eV_of_the_valence_band_top_percent": {"O 2p": 64, "Ir 5d": 32, "Sc 3d": 2, "the rest": 2}, "shares_within_0.3_eV_of_the_conduction_band_bottom_percent": {"Ir 5d": 49, "O 2p": 44, "Sc 3d": 4, "Al 3p": 1, "the rest": 3}, "shares_of_the_highest_filled_state_percent": {"O 2p": 68, "Ir 5d": 29, "Sc 3d": 1, "the rest": 1}, "shares_of_the_lowest_empty_state_percent": {"Ir 5d": 51, "O 2p": 39, "Sc 3d": 7, "Al 3p": 1, "the rest": 2}}, "ground_state": {"method": "r²SCAN", "program": "our DFT code", "energy_above_hull_meV_per_atom": 56, "magnetic_order": "antiferromagnetic", "kind_of_order_is_decided_in_this_method": false}, "notes_on_the_results": {"notes": ["The remaining notes are on the crystal's structure and ground state.", "The magnetic order is undecided, since the states that were compared may fill their orbitals differently.", "The ground state's band edges weren't searched for again with spin–orbit coupling, so its gap with that may be too wide.", "Without a U, the gap in r²SCAN of a compound with moments on an open d shell can be several times too narrow."]}, "run_times": {"this_property": ["Our DFT code, r²SCAN single point with density of states (72 atoms, 48 k-points, 252-point k-mesh for the density of states, spin-polarised): 9.0 min on 16 vCPUs (AMD EPYC)."]}}